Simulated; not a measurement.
{"formula": "Cu3Ag", "space_group": "P2_1/m", "property": "Bader charges", "method": {"name": "r²SCAN, with Bader's analysis of the density", "program": "our DFT code", "known_error": "In our tests on over 100 crystals, our DFT code's and VASP's mean charges of an element differed by 0.01 e in the median, and by about 0.3 e at most, in perchlorates, where our DFT code's match a calculation with all the electrons."}, "notes": ["A Bader charge is not an oxidation state: in a salt it's usually smaller, and in an alloy it also counts how the atoms share the space.", "Our own script averages the atoms' charges, and gives any maximum of the density on a bond between two like atoms of a non-metal or metalloid to those atoms.", "Electrons between the atoms, as in an electride, count as an atom's unless the density has a maximum there."], "caution": "The crystal's structure or ground state is in some doubt; see the notes after the results.", "values": {"mean_charges_e": {"Cu": 0.05, "Ag": -0.15}, "mean_basin_volumes_Å3": {"Cu": 12.0, "Ag": 15.7}}, "structure": {"cell": {"a": 5.312, "b": 3.688, "c": 5.911, "beta": 116.43}, "sites": [["Cu", "2e", 0.0647, 0.25, 0.3915], ["Cu", "2e", 0.3103, 0.25, 0.8665], ["Cu", "2e", 0.5766, 0.25, 0.3727], ["Ag", "2e", 0.7992, 0.25, 0.8645]], "relaxed_in": "r²SCAN", "starting_structure": "a calculated one from the Open Quantum Materials Database"}, "ground_state": {"method": "r²SCAN", "program": "our DFT code", "energy_above_hull_meV_per_atom": 93, "magnetic_order": "none"}, "notes_on_the_results": {"notes": ["The remaining notes are on the crystal's structure and ground state.", "Another structure of this formula, one from OQMD in space group P4/nmm, lies 36 meV per atom below the crystal."]}, "run_times": {"this_property": ["Our DFT code, r²SCAN single point with Bader charges (8 atoms, 880 k-points): 13 s on 16 vCPUs (AMD EPYC)."]}}